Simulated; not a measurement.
{"formula": "Y3NbN4", "space_group": "Cmmm", "property": "band gap", "method": {"name": "HSE06, without phonons or spin–orbit coupling", "program": "dft", "known_error": "In our tests HSE06 closed several narrow gaps, of up to 0.3 eV, and an optical one of 0.75 eV. A zero can also be false where the real crystal has a lower symmetry."}, "notes": ["The calculation keeps the crystal's symmetry, so it could miss a gap that needs orbitals or charges to order, or atoms to pair."], "structure": {"cell": {"a": 6.735, "b": 9.461, "c": 3.343}, "sites": [["Y", "2a", 0, 0, 0], ["Y", "4f", 0.25, 0.25, 0.5], ["Nb", "2b", 0.5, 0, 0], ["N", "4h", 0.2672, 0, 0.5], ["N", "4i", 0, 0.2633, 0]], "relaxed_in": "r²SCAN", "starting_structure": "a calculated one from the Alexandria database"}, "values": {"band_gap_eV": 0.0}, "ground_state": {"method": "r²SCAN", "program": "dft", "energy_above_hull_meV_per_atom": 72, "band_gap_eV": 0.0, "magnetic_order": "none"}, "run_times": {"this_property": ["HSE06 single point with band energies (8 atoms, 128 k-points, bands at 7 k-points): 29 s on 16 vCPUs (AMD EPYC).", "HSE06 single point (8 atoms, 128 k-points): 11 s on 16 vCPUs (AMD EPYC).", "Together these used 11 vCPU-minutes."]}}